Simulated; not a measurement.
{"formula": "C7H10Al3FNO12P3", "space_group": "P-1", "property": "point defect", "of": {"defect": "O vacancy", "site": ["O", "2i", 0.3488, 0.9985, 0.8131]}, "method": {"name": "DD-RSH-CAM supercell at one k-point, with the atoms held where r²SCAN+rVV10 left them after a search in PBEsol, and corrected for its size", "program": "VASP 6.6.1, with our DFT code for the band gap and the permittivities, and pydefect 0.10.1 for the correction", "known_error": "Seven anion vacancies' levels were 0.2 eV from measured ones on average."}, "notes": ["Only the nearest neighbours are listed, so longer bonds may be left out.", "In our tests on nine oxides of Zn, Cd or main-group metals, DD-RSH-CAM's gap was always wider than the measured one, by 0.7 eV on average. So this gap may be too wide, and levels may lie nearer one edge or both than is given.", "The remaining notes are on the crystal's structure and ground state.", "The gap in r²SCAN+rVV10 is typically 20 to 30% too narrow, by our tests."], "caution": "Some of these results are doubtful; see the notes after them.", "structure": {"cell": {"a": 9.127, "b": 9.265, "c": 9.326, "alpha": 77.93, "beta": 88.15, "gamma": 87.01}, "sites": [["N", "2i", 0.1557, 0.1174, 0.2872], ["H", "2i", 0.0147, 0.7273, 0.7645], ["H", "2i", 0.0354, 0.0973, 0.1074], ["H", "2i", 0.0495, 0.8417, 0.3757], ["H", "2i", 0.0679, 0.1418, 0.7755], ["H", "2i", 0.0656, 0.425, 0.4084], ["H", "2i", 0.095, 0.0186, 0.6566], ["H", "2i", 0.1834, 0.9656, 0.1517], ["H", "2i", 0.2819, 0.3293, 0.5671], ["H", "2i", 0.3294, 0.9665, 0.345], ["H", "2i", 0.4169, 0.0999, 0.5338], ["Al", "2i", 0.1645, 0.6328, 0.0703], ["Al", "2i", 0.3696, 0.6039, 0.6609], ["Al", "2i", 0.4375, 0.1312, 0.9062], ["C", "2i", 0.0111, 0.0802, 0.7083], ["C", "2i", 0.0818, 0.2433, 0.3018], ["C", "2i", 0.0924, 0.0235, 0.1965], ["C", "2i", 0.127, 0.3241, 0.3993], ["C", "2i", 0.248, 0.2721, 0.4848], ["C", "2i", 0.2761, 0.0675, 0.3658], ["C", "2i", 0.3238, 0.1431, 0.4667], ["P", "2i", 0.189, 0.3909, 0.8957], ["P", "2i", 0.3496, 0.8316, 0.8609], ["P", "2i", 0.3827, 0.6418, 0.321], ["O", "2i", 0.0231, 0.3726, 0.8946], ["O", "2i", 0.1951, 0.7818, 0.9244], ["O", "2i", 0.224, 0.4665, 0.0219], ["O", "2i", 0.2299, 0.4936, 0.7486], ["O", "2i", 0.2452, 0.6561, 0.2286], ["O", "2i", 0.2668, 0.2417, 0.9128], ["O", "2i", 0.3257, 0.6485, 0.4764], ["O", "2i", 0.3488, 0.9985, 0.8131], ["O", "2i", 0.3754, 0.7668, 0.7218], ["O", "2i", 0.46, 0.4904, 0.3219], ["O", "2i", 0.4623, 0.7653, 0.9767], ["O", "2i", 0.4871, 0.7647, 0.2691], ["F", "2i", 0.3957, 0.9993, 0.0807]], "relaxed_in": "r²SCAN+rVV10", "starting_structure": "a measured one from the Crystallography Open Database"}, "values": {"host_band_gap_eV": 7.51, "stable_charges": [2, 0], "transition_levels": [{"charges": "+2/0", "above_valence_band_eV": null, "below_conduction_band_eV": null}]}, "ground_state": {"method": "r²SCAN+rVV10", "program": "our DFT code", "energy_above_hull_meV_per_atom": 82, "magnetic_order": "none"}, "notes_on_the_results": {"notes": ["Charges from +2 to −2 were calculated, in a supercell of 74 atoms whose images lie 9.1 Å apart. There, at one mean-value k-point, away from Γ, VASP relaxed about 16 defect structures with PBEsol, and then, with r²SCAN+rVV10, the best at each charge that the defect held. A relaxation stops, often at its first step in the second functional, once it is predicted to gain under 4 meV more in the first or 8 meV in the second, and that gain is counted. One that runs out of steps may have up to 50 meV left. The size correction (after Kumagai and Oba) uses a static permittivity of 4.2 to 4.7 by axis. Of three sites it is on the one that is lowest at a charge of 0, by 0.08 and 0.14 eV in PBEsol. Its other charges were started only there, and on another site its levels may differ. Of the twelve sites that O has, only three were calculated.", "VASP then ran DD-RSH-CAM on three of the defect's structures and on the perfect cell, with the atoms held. Those are the states that were stable in r²SCAN or might become so, and the hybrid hasn't tested any other charge. The valence-band top is the perfect cell's highest level, moved by r²SCAN's step from its k-point to the true top, and the gap of 7.5 eV is DD-RSH-CAM's by our DFT code. DD-RSH-CAM's share of exact exchange falls from 100% at short range to 41% at long range, which is the inverse of the crystal's electronic permittivity, and is half way between at 0.4 Å.", "As the Fermi level rises through the gap, the defect's charge goes from +2 to 0. No negative state was found to be stable in the gap.", "At a charge of 0, its nearest P (at first 1.52 Å away) moves about 0.15 Å inwards. At a charge of +2, one F atom nearby moves 2.6 Å, into the empty site, and then has 1 P at 1.56 Å.", "At a charge of +2, DD-RSH-CAM leaves a force of 2.0 eV/Å, net of any in the perfect cell, on an atom, so that state might gain up to some tenths of an eV by relaxing.", "Where this defect's charge is +2, an atom has left its site, or a carrier lies some way off, so the defect has no clear centre. The size correction's point charge is then put at whichever of several places, among the defect's parts, makes the correction largest. One point charge describes so extended a defect only roughly, so that energy and its levels are less sure.", "At +2 the search also started with the cation that has lost its O bonded to another anion nearby. The sites were compared without such starts, which only the reported one had. Where that left a charge with several likely forms, r²SCAN+rVV10 relaxed each, and chose among them. A lower form that none of the starts leads to isn't ruled out.", "Separate calculations, on this crystal or similar ones, suggest that, at a charge of +2 or +1, the vacancy may have a lower structure than this search found. So the values that this is estimated to change most aren't given, and others may be off by some tenths of an eV. The other values and notes are for the structures that were found, which may persist behind a barrier that wasn't calculated."]}, "run_times": {"this_property": ["Our DFT code, r²SCAN DFPT permittivity and Born charges with their ground state (74 atoms, 18 k-points, further k-points of its own for the field's response): 77 s on 16 vCPUs (Intel Xeon).", "Our DFT code, RPA@r²SCAN dielectric matrix at one q-point with its ground state (74 atoms, 1 k-point, 3,212 empty bands, 100 eV screening cutoff): 4.9 min on 16 vCPUs (Intel Xeon).", "Our DFT code, DD-RSH-CAM single point (74 atoms, 8 k-points): 6.4 min on 32 vCPUs (Intel Xeon).", "Our DFT code, DD-RSH-CAM's screened stand-in single point with band energies (74 atoms, 8 k-points, bands at 2 k-points): 9.3 min on 32 vCPUs (Intel Xeon).", "Our DFT code, r²SCAN single point, 2 runs (74 atoms): 9 s (18 k-points) and 24 s (60 k-points) on 16 vCPUs (AMD EPYC).", "Our DFT code, r²SCAN single point with band energies, 3 runs (74 atoms): from 19 s (36 k-points, bands at 4 k-points) to 49 s (18 k-points, bands at 69 k-points) on 16 vCPUs (AMD EPYC), summing to 99 s.", "Our DFT code, HSE06 single point with band energies (74 atoms, 8 k-points, bands at 2 k-points): 6.3 min on 32 vCPUs (Intel Xeon).", "Our DFT code, r²SCAN DFPT Γ-point phonons, permittivity and Born charges with their ground state (74 atoms, 18 k-points, further k-points of its own for the field's response): 4.2 min on 16 vCPUs (AMD EPYC).", "pydefect, finite-size charge corrections, 17 runs: 2 to 4 s each on 4 vCPUs, summing to 52 s.", "Its runs, timed or not, include those on the perfect crystal, and the semilocal search for the defect's structures."]}}